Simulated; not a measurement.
{"formula": "Nb2Te3O11", "space_group": "P2_12_12", "property": "lattice thermal conductivity", "of": {"temperature_K": 300}, "method": {"name": "harmonic phonons by finite displacements in r²SCAN", "program": "Our DFT code for the forces and phonopy 4.13 for the interpolation, with our own scripts for the force constants and sums", "known_error": "In our tests of r²SCAN, 11 of 136 crystals with a measured structure had an imaginary mode, and in 7 crystals whose lowest mode was at 20i to 73i cm⁻¹, VASP's lay within 9 cm⁻¹ of it."}, "notes": ["Wavevectors q are in the reciprocal axes of the conventional cell.", "The values leave out spin–orbit coupling.", "The remaining notes are on the crystal's structure and ground state.", "In a wide-gap oxide of Ti, V, Nb, Ta, Mo or W, the gap in r²SCAN is typically 0 to 15% below the measured edge of absorption, by our tests."], "caution": "Some of these results are doubtful; see the notes after them.", "values": {"conductivity_W_per_m_K": null}, "structure": {"cell": {"a": 7.8, "b": 15.764, "c": 4.028}, "sites": [["Nb", "4c", 0.1284, 0.3983, 0.2523], ["Te", "2a", 0, 0, 0.1372], ["Te", "4c", 0.1902, 0.2032, 0.8587], ["O", "2b", 0, 0.5, 0.1959], ["O", "4c", 0.0819, 0.6722, 0.2114], ["O", "4c", 0.1366, 0.1148, 0.1597], ["O", "4c", 0.1461, 0.9563, 0.8063], ["O", "4c", 0.1485, 0.3933, 0.697], ["O", "4c", 0.2486, 0.782, 0.8123]], "relaxed_in": "r²SCAN", "starting_structure": "a measured one from the Crystallography Open Database"}, "ground_state": {"method": "r²SCAN", "program": "our DFT code", "energy_above_hull_meV_per_atom": 0, "magnetic_order": "none"}, "notes_on_the_results": {"notes": ["No conductivity was calculated, since the Boltzmann equation needs every phonon to be real.", "There are imaginary modes at 6 of the 8 wavevectors that were calculated. The lowest calculated mode is 44i cm⁻¹ at q = (0, 0, 1/2). It has 56% of its kinetic energy on O and 40% on Te. O moves furthest. So the crystal would distort at 0 K, unless zero-point motion prevents it. Heat can make such a structure stable, which harmonic phonons can't show."]}, "run_times": {"this_property": ["Our DFT code, r²SCAN single point (32 atoms, 48 k-points): 54 s on 4 vCPUs (AMD EPYC).", "Our DFT code, r²SCAN single point, 222 runs: from 15 s (32 atoms, 48 k-points) to 55 s (64 atoms, 24 k-points) on 16 vCPUs, summing to 2.0 h.", "Our DFT code, r²SCAN DFPT permittivity and Born charges with their ground state (32 atoms, 16 k-points, further k-points of its own for the field's response): 35 s on 16 vCPUs (AMD EPYC).", "phonopy, phonon spectrum and thermal properties from given force constants (32 atoms): 6 s on 4 vCPUs (AMD EPYC).", "phonopy, phonon density of states from given force constants (32 atoms): 3 s on 4 vCPUs (AMD EPYC).", "Together these used 32 vCPU-hours."]}}